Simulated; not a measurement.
{"material": "amorphous SiO₂/largely crystalline HfO₂ with an oxide layer of 75% Te and 25% Dy", "family": "dipole layers between amorphous silica and largely crystalline hafnia", "design": {"dopant": "Te", "codopant": "Dy", "share": 25}, "added_cations_1e14_per_cm2": {"Dy": 1.81, "Te": 5.44}, "method": "Learned potentials made this structure. NEP89 quenched the two films, and PET-MAD relaxed them, and then, with every mass set to 25 u, melted the middle of the stack at 5000 K, held it at 3200 K for 4.5 ps, cooled it to 1400 K in 9 ps and then to 100 K, and relaxed it. r²SCAN in our DFT code at 500 eV (PAW, Γ point, dipole correction) then relaxed it for up to 12 steps, towards 0.12 eV/Å. Atoms tagged 0 stayed where the potentials put them, and those tagged 2 moved as one body. The undoped stacks' and crystalline oxides' values were calculated beforehand in our DFT code, with the same PAW files. A threshold shift is the vacuum step of a blank, which is the same stack with a layer of HfO₂, less this stack's. The learned potential is poor for open 4f shells, so it melted Y in place of Dy, and only the DFT relaxation tells the two apart. There Dy is trivalent, with its 4f electrons held in the core, so their levels are left out of the gap.", "check_against_measurements": "This method missed its check: for six elements, differences between mean shifts were 0.32 V off, where 0.25 was allowed and predicting no change gives 0.44. That supports a large change's direction, and not its size. The other quantities are unchecked. Measured with Dy alone, in other stacks: about −0.25 V from a 1 nm cap, of which an unknown share reached the interface (Van Elshocht et al., Journal of Vacuum Science and Technology B 27, 209, 2009). No measured shift was compared for Te.", "limits": "There is no silicon channel, gate metal or fixed charge, and the layer was put at the interface by hand. The potentials have no explicit long-range electrostatics. PET-MAD's energies favour large dipoles more than r²SCAN's do, so it probably exaggerates differences between layers. The slab's free faces can set its gap. The melt's height is fixed by an assumed volume for each oxide, which the added thickness mostly repeats.", "note": "This is one small glass. Its step scatters from glass to glass by 0.6 to 1.2 V, depending on the layer, so only the mean of many is a prediction. A state's shares are as our DFT code divides it among the atoms, and another division would give other shares.", "caution": "Some of these results are doubtful; see the notes after them.", "zero_of_the_shifts": "The blank only adds HfO₂ to HfO₂, which should shift nothing, yet its vacuum step lies 0.26 ± 0.05 V from that of the stack with no layer, for an unknown cause. So the zero of these shifts is unsure by about that much, and those from the blank were mostly more negative than the measured ones.", "threshold_shift_of_all_cells_V": {"mean": -0.775, "standard_error": 0.076, "cells": 127, "mean_from_the_stack_with_no_layer": -0.503}, "r2SCAN": {"vacuum_step_hafnia_less_silica_eV": -1.305, "slab_gap_eV": 2.786, "highest_filled_state_shares": {"O": 0.95, "Si": 0.03, "Hf": 0.0, "Dy": 0.01, "Te": 0.0}, "lowest_empty_state_shares": {"O": 0.45, "Si": 0.01, "Hf": 0.01, "Dy": 0.0, "Te": 0.53}, "threshold_shift_V": -0.385, "largest_force_left_eV_per_angstrom": 0.825, "dopants": {"Dy": {"effective_coordination_number": 4.93, "oxygen_bond_angstrom": 2.231, "share_of_its_oxygens_on_Si": 0.55, "share_of_its_oxygens_on_Hf": 0.36}, "Te": {"effective_coordination_number": 3.07, "oxygen_bond_angstrom": 1.9, "share_of_its_oxygens_on_Si": 0.25, "share_of_its_oxygens_on_Hf": 0.44}}, "Si_O_Si_bridges": 43, "oxygens_on_one_Si": 10, "O_O_bonds": 0}, "structure_from_the_learned_potentials": {"cell_angstrom": [10.5, 10.5, 30.0], "elements": "O O O O O O O O O Si O O Si Si O Si Si Si O O O O O O O Si O O O O O Si O O O O O O O O O O Si Si Si O Si O O O Si O O O Si Si O O Si Si Si O Si O Si Si O O Si O Si Si O Hf O O O O O O O Hf Hf O O O Hf Hf O Hf O O O Hf Hf O Hf O O O Hf O O O O O O Hf O O O O Hf O O Hf O Hf Hf O O O O Hf O Hf O O O O O Hf O Hf Hf O Hf Hf O Hf O Hf O O O O O O Dy Te O Te O O Dy O O O Te Te O O O O Te Te O", "tags": "10010001001010111010110111011000110111100011001000000010111011111011000022212112122111212112221111111212121121222111112212211211122222122122212211111111111111111111111", "positions_angstrom": [[0.24, 9.917, 12.188], [7.977, 2.748, 6.956], [0.426, 9.484, 7.539], [1.322, 7.711, 11.249], [2.584, 2.646, 5.829], [4.185, 0.449, 6.29], [9.515, 9.741, 5.352], [1.361, 5.68, 9.782], [2.039, 4.202, 7.855], [7.746, 1.691, 8.152], [1.76, 4.674, 11.983], [6.371, 1.012, 7.695], [2.621, 0.95, 9.549], [0.568, 9.525, 5.912], [5.724, 4.171, 12.875], [5.287, 4.999, 9.727], [1.023, 6.063, 11.295], [9.56, 9.828, 8.326], [6.591, 9.756, 10.28], [1.297, 8.131, 5.415], [8.427, 6.184, 10.207], [4.187, 0.6, 9.789], [8.597, 4.931, 5.715], [9.543, 0.238, 18.74], [7.658, 2.182, 9.728], [7.338, 9.558, 11.73], [0.085, 3.268, 6.327], [7.561, 5.977, 12.761], [5.653, 5.991, 10.952], [8.351, 9.051, 7.571], [9.152, 0.88, 8.156], [5.559, 10.349, 6.948], [6.121, 1.869, 11.878], [10.088, 6.091, 12.074], [2.138, 6.81, 7.591], [1.784, 10.171, 10.088], [9.91, 9.218, 9.806], [8.541, 3.021, 12.131], [6.297, 9.463, 12.922], [9.245, 4.48, 8.299], [2.243, 1.184, 7.981], [7.773, 6.522, 7.666], [8.594, 6.688, 11.722], [4.694, 7.759, 16.45], [9.147, 3.828, 6.79], [1.614, 5.299, 5.532], [5.053, 3.065, 11.891], [8.038, 7.598, 5.329], [1.598, 0.23, 5.579], [6.657, 4.666, 8.926], [1.607, 3.85, 6.337], [4.051, 5.562, 8.849], [10.165, 6.702, 6.695], [6.602, 9.758, 5.808], [7.664, 1.844, 11.313], [1.216, 6.734, 6.256], [8.264, 0.424, 11.752], [8.378, 8.273, 11.808], [5.016, 9.628, 9.794], [2.69, 1.112, 6.412], [5.93, 5.771, 12.553], [3.705, 8.338, 15.316], [2.113, 3.045, 11.817], [4.28, 8.644, 10.796], [0.719, 9.202, 10.796], [8.066, 5.465, 8.846], [4.778, 3.611, 10.4], [2.149, 2.324, 10.364], [8.619, 6.443, 6.293], [5.19, 9.317, 8.18], [2.451, 5.576, 8.603], [8.099, 9.102, 5.959], [5.477, 3.97, 22.853], [4.007, 7.47, 24.241], [2.712, 2.223, 24.616], [1.617, 5.706, 20.977], [5.154, 9.22, 24.666], [6.909, 5.804, 20.767], [4.986, 7.435, 19.532], [8.007, 3.971, 22.663], [0.186, 1.99, 17.137], [6.594, 5.72, 23.144], [1.343, 2.223, 23.141], [1.557, 2.2, 20.964], [9.647, 4.04, 19.009], [1.812, 7.514, 19.093], [1.344, 9.222, 23.139], [0.461, 9.106, 19.347], [10.405, 2.22, 24.667], [2.935, 0.508, 20.603], [7.329, 8.344, 18.667], [2.713, 9.225, 24.613], [2.711, 5.726, 24.615], [4.007, 0.47, 24.243], [8.209, 4.028, 20.484], [4.314, 3.846, 18.895], [2.989, 3.944, 20.527], [4.13, 2.223, 20.872], [4.488, 1.936, 16.896], [7.298, 5.839, 17.714], [5.52, 9.375, 19.36], [2.757, 7.472, 22.656], [1.573, 9.278, 21.02], [5.152, 5.719, 24.666], [1.665, 0.438, 18.986], [7.962, 5.723, 24.62], [6.84, 2.197, 21.042], [5.535, 2.229, 19.398], [0.227, 3.972, 22.854], [6.87, 9.208, 21.011], [0.228, 7.472, 22.853], [10.406, 9.222, 24.666], [9.258, 7.471, 24.246], [9.344, 2.135, 20.582], [6.806, 3.801, 19.061], [0.384, 5.718, 19.293], [0.37, 5.714, 17.034], [5.479, 5.526, 18.946], [4.006, 3.969, 24.244], [8.007, 0.472, 22.662], [4.569, 9.014, 17.542], [7.964, 2.223, 24.621], [8.009, 7.47, 22.662], [0.352, 2.379, 19.234], [1.615, 3.965, 19.037], [6.595, 2.222, 23.146], [4.075, 9.305, 20.817], [6.802, 0.569, 19.057], [0.722, 9.656, 16.949], [2.757, 0.472, 22.657], [5.479, 0.472, 22.854], [9.26, 0.47, 24.245], [0.228, 0.472, 22.85], [1.342, 5.723, 23.14], [3.201, 7.4, 20.591], [5.154, 2.22, 24.671], [6.595, 9.221, 23.143], [8.19, 0.445, 20.533], [5.481, 7.47, 22.853], [9.257, 3.971, 24.248], [7.963, 9.224, 24.619], [8.265, 7.488, 20.508], [2.755, 3.972, 22.66], [10.404, 5.722, 24.669], [1.07, 2.197, 12.768], [4.136, 5.573, 20.685], [2.342, 3.906, 16.159], [4.255, 0.545, 18.993], [3.028, 0.004, 17.126], [1.186, 5.292, 15.464], [4.969, 6.636, 13.43], [8.623, 3.37, 14.052], [6.321, 7.926, 15.99], [9.423, 5.787, 20.762], [4.353, 8.664, 13.007], [2.596, 1.311, 15.244], [9.421, 9.236, 20.724], [3.579, 2.764, 12.518], [9.778, 0.399, 16.818], [7.844, 7.462, 17.047], [10.367, 4.205, 14.556], [9.723, 7.455, 18.9], [9.033, 1.7, 14.627], [4.57, 6.311, 17.174], [3.764, 2.777, 15.413], [1.182, 0.404, 13.533], [2.814, 10.308, 12.974]]}, "structure_after_r2SCAN": {"cell_angstrom": [10.5, 10.5, 30.0], "elements": "O O O O O O O O O Si O O Si Si O Si Si Si O O O O O O O Si O O O O O Si O O O O O O O O O O Si Si Si O Si O O O Si O O O Si Si O O Si Si Si O Si O Si Si O O Si O Si Si O Hf O O O O O O O Hf Hf O O O Hf Hf O Hf O O O Hf Hf O Hf O O O Hf O O O O O O Hf O O O O Hf O O Hf O Hf Hf O O O O Hf O Hf O O O O O Hf O Hf Hf O Hf Hf O Hf O Hf O O O O O O Dy Te O Te O O Dy O O O Te Te O O O O Te Te O", "tags": "10010001001010111010110111011000110111100011001000000010111011111011000022212112122111212112221111111212121121222111112212211211122222122122212211111111111111111111111", "positions_angstrom": [[0.347, 9.882, 12.223], [7.977, 2.748, 6.956], [0.426, 9.484, 7.539], [1.396, 7.75, 11.181], [2.584, 2.646, 5.829], [4.185, 0.449, 6.29], [9.515, 9.741, 5.352], [1.346, 5.685, 9.766], [2.039, 4.202, 7.855], [7.746, 1.691, 8.152], [1.706, 4.734, 11.984], [6.371, 1.012, 7.695], [2.642, 1.022, 9.545], [0.568, 9.525, 5.912], [5.632, 4.32, 12.908], [5.293, 5.027, 9.727], [1.026, 6.123, 11.268], [9.56, 9.828, 8.326], [6.56, 9.84, 10.3], [1.297, 8.131, 5.415], [8.428, 6.217, 10.187], [4.21, 0.664, 9.751], [8.597, 4.931, 5.715], [7.79, 1.329, 18.308], [7.62, 2.2, 9.715], [7.295, 9.646, 11.752], [0.085, 3.268, 6.327], [7.549, 6.024, 12.725], [5.644, 6.061, 10.924], [8.351, 9.051, 7.571], [9.152, 0.88, 8.156], [5.559, 10.349, 6.948], [6.102, 1.986, 11.953], [10.088, 6.254, 12.032], [2.138, 6.81, 7.591], [1.795, 10.258, 10.103], [9.931, 9.248, 9.817], [8.476, 3.148, 12.062], [6.29, 9.582, 12.98], [9.245, 4.48, 8.299], [2.243, 1.184, 7.981], [7.773, 6.522, 7.666], [8.571, 6.766, 11.682], [3.011, 8.586, 15.93], [9.147, 3.828, 6.79], [1.614, 5.299, 5.532], [5.002, 3.165, 11.947], [8.038, 7.598, 5.329], [1.598, 0.23, 5.579], [6.657, 4.666, 8.926], [1.607, 3.85, 6.337], [4.051, 5.562, 8.849], [10.165, 6.702, 6.695], [6.602, 9.758, 5.808], [7.617, 1.917, 11.306], [1.216, 6.734, 6.256], [8.235, 0.506, 11.761], [8.303, 8.338, 11.784], [5.006, 9.688, 9.78], [2.69, 1.112, 6.412], [5.895, 5.901, 12.53], [2.298, 8.612, 14.494], [2.074, 3.098, 11.778], [4.266, 8.734, 10.813], [0.764, 9.235, 10.774], [8.066, 5.465, 8.846], [4.79, 3.662, 10.434], [2.223, 2.43, 10.307], [8.619, 6.443, 6.293], [5.19, 9.317, 8.18], [2.451, 5.576, 8.603], [8.099, 9.102, 5.959], [3.668, 5.017, 22.342], [2.198, 8.518, 23.73], [0.903, 3.271, 24.104], [-0.19, 6.762, 20.459], [3.345, 10.267, 24.155], [5.084, 6.86, 20.357], [3.203, 8.511, 18.974], [6.198, 5.019, 22.152], [-1.74, 3.072, 16.681], [4.785, 6.767, 22.633], [-0.466, 3.27, 22.63], [-0.234, 3.242, 20.48], [7.862, 5.088, 18.523], [0.015, 8.571, 18.575], [-0.465, 10.269, 22.627], [-1.378, 10.155, 18.866], [8.596, 3.267, 24.156], [1.152, 1.58, 20.094], [5.616, 9.561, 18.075], [0.904, 10.272, 24.102], [0.902, 6.773, 24.103], [2.198, 1.517, 23.732], [6.444, 5.077, 20.022], [2.53, 4.916, 18.461], [1.205, 4.982, 20.043], [2.344, 3.232, 20.327], [3.962, 3.376, 16.685], [5.616, 7.037, 17.564], [3.722, 10.428, 18.737], [0.948, 8.519, 22.145], [-0.203, 10.314, 20.507], [3.343, 6.767, 24.155], [-0.157, 1.52, 18.512], [6.153, 6.77, 24.109], [5.057, 3.225, 20.529], [3.792, 3.291, 18.836], [-1.582, 5.02, 22.343], [5.035, 10.248, 20.457], [-1.581, 8.52, 22.342], [8.597, 10.269, 24.155], [7.449, 8.519, 23.735], [7.54, 3.195, 20.137], [5.037, 4.892, 18.636], [-1.383, 6.735, 18.787], [-1.062, 6.521, 16.489], [3.709, 6.565, 18.556], [2.197, 5.017, 23.733], [6.198, 1.519, 22.15], [2.624, 9.937, 16.825], [6.155, 3.271, 24.11], [6.2, 8.518, 22.151], [-1.489, 3.394, 18.783], [-0.179, 4.968, 18.576], [4.786, 3.269, 22.635], [2.302, 10.391, 20.23], [5.006, 1.602, 18.561], [-1.096, 10.659, 16.549], [0.948, 1.519, 22.146], [3.67, 1.519, 22.343], [7.451, 1.518, 23.734], [-1.58, 1.519, 22.339], [-0.466, 6.771, 22.629], [1.397, 8.491, 20.082], [3.345, 3.268, 24.16], [4.786, 10.269, 22.632], [6.386, 1.472, 20.025], [3.672, 8.518, 22.342], [7.448, 5.018, 23.736], [6.154, 10.271, 24.108], [6.411, 8.516, 19.98], [0.946, 5.019, 22.148], [8.596, 6.769, 24.157], [0.978, 2.184, 12.575], [2.323, 6.666, 20.209], [1.318, 4.791, 16.152], [2.432, 1.596, 18.342], [1.107, 1.018, 16.724], [0.21, 6.061, 15.239], [4.991, 6.835, 13.399], [8.351, 3.53, 13.937], [4.635, 8.862, 15.559], [7.624, 6.869, 20.234], [4.27, 8.856, 12.987], [1.971, 2.357, 15.194], [7.603, 10.212, 20.23], [3.52, 2.904, 12.551], [8.002, 1.398, 16.291], [6.225, 8.492, 16.63], [9.955, 4.491, 14.231], [7.922, 8.479, 18.302], [8.856, 1.786, 14.426], [2.866, 7.186, 16.723], [2.923, 3.959, 15.327], [1.339, 0.446, 13.434], [3.036, 10.789, 12.781]]}, "notes_on_the_results": {"known_limit": "Where our DFT code holds a lanthanide's 4f shell in the core, it uses pslibrary's PAW files with an added f projector. That projector was set by agreement with VASP, so a repeat in VASP isn't wholly independent. "}, "run_times": ["melt and quench of 2 cells with the learned potential PET-MAD, 64 runs (167 atoms): 2,079 to 9,464 s each on 4 vCPUs (AMD EPYC, Intel Xeon).", "r²SCAN relaxation in our DFT code, 127 runs (167 atoms): 166 to 764 s each on 16 vCPUs (AMD EPYC, Intel Xeon).", "HSE06 single point in our DFT code, 4 runs (167 atoms): 463 to 773 s each on 16 vCPUs (AMD EPYC)."]}